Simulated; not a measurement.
{"formula": "Sc6Rh2In", "space_group": "Immm", "property": "magnetic ground state among collinear orders", "method": {"name": "r²SCAN", "program": "dft", "known_error": "On metals with no moment on V to Ni or in an f shell in our tests, it told rightly whether a magnet has a net moment or is an antiferromagnet in 4 of 7, gave moments to 7 of 18 that have no magnetic order, and made weak magnets' moments several times too large. Its competing phases and elements may have used any of our builds. Put on one zero, their energies agreed within 0.13 meV per atom in nine of ten, but about one magnetic run in fifty ended in another state."}, "notes": ["The moments are spins alone, and a site's is that within a sphere whose radius is about 0.4 of its atom's shortest bond.", "A label such as Sc2 counts that element's sites, in the structure's order.", "This is the lowest state found from 11 collinear starts."], "caution": "Some of these results are doubtful; see the notes after them.", "values": {"magnetic_order": "ferromagnetic", "kind_of_order_is_decided_in_this_method": false, "net_moment_μB_per_formula_unit": 0.39, "magnetisation_T": 0.023, "site_moments_μB": {"Sc2": 0.03, "Sc3": 0.03}, "spin_polarisation_at_fermi_level_percent": -9}, "structure": {"cell": {"a": 8.823, "b": 8.97, "c": 9.694}, "sites": [["Sc", "8l", 0, 0.2928, 0.2381], ["Sc", "8m", 0.1983, 0, 0.1725], ["Sc", "8n", 0.289, 0.3139, 0], ["Rh", "4g", 0, 0.1631, 0], ["Rh", "4i", 0, 0, 0.3638], ["In", "2b", 0, 0.5, 0.5], ["In", "2d", 0.5, 0, 0.5]], "relaxed_in": "r²SCAN", "starting_structure": "a calculated one from the Alexandria database"}, "ground_state": {"method": "r²SCAN", "program": "dft", "energy_above_hull_meV_per_atom": 29}, "notes_on_the_results": {"notes": ["Its moments are too faint for the states to be ranked, so the kind of order isn't decided.", "The polarisation is averaged over about 0.1 eV, and is negative since it favours the minority spin.", "DFT often gives a metal weak moments that the real one lacks, so this one's may not be real."]}}